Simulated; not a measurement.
{"series": "A free film of a compound in the phase monoclinic (P2₁/c) with (001) faces, 6 layers of cations thick, in a 2×1 cell, at its crystal's own lattice, bare, doped with 1 × (2 N for O and 1 O vacancy) in the cell", "what_changes": "the compound", "about": "These values are gathered from the members' own records, and the series may have further members that aren't given here. A pair of members is compared in the methods that have both. The methods disagree on it if two put it in opposite orders, each by more than any stated margin, and it's otherwise too close to tell if one is within that margin. Signs are counted likewise. A percentage is null where the mean size is within the margin. Agreement between methods doesn't show that they're right.", "quantities": [{"quantity": "the segregation energy from the second to the top layer, in eV for each atom of the first-named dopant", "methods_and_checks": ["Single points, in VASP unless another code is named, on r²SCAN+rVV10 structures that the learned potential PET-MAD searched, at 0 K with static nuclei. One-shot HSE06 is HSE06's energy and levels on r²SCAN+rVV10's orbitals, without self-consistency. Each member is in the lowest form that was found to keep its phase and its dopants' depth, and their sites in those needn't be alike. r²SCAN+rVV10's segregation energies, against 4 estimated from annealed surfaces (Y in ZrO2 and Al2O3, Ca in MgO and Mg in Al2O3): 143% off on average (our mark is 50%), and 3 are too large in size; 4 of 4 have the right sign. This missed our marks. Their trends across dopants, and the solution energies, are unchecked. A search with twice the effort, from another seed, found a lower form, by over 0.05 eV a cell, in 3 of 35 of the dopants' depths that keep their phase. The largest gain was 1.05 eV a cell, or 70% of their mean solution energy."], "members": [{"member": "HfO2", "note": "Its record lists doubts. With the dopants in the second layer, the O vacancy has ended at or partly at the top face, so the values there include its own segregation.", "r²SCAN+rVV10": -0.387, "r²SCAN": -0.334, "PBEsol": -0.402, "LDA": -0.496, "one-shot HSE06": -0.285}, {"member": "ZrO2", "note": "Its record lists doubts. With the dopants in the second layer, the O vacancy has ended at or partly at the top face, so the values there include its own segregation.", "r²SCAN+rVV10": -0.27, "r²SCAN": -0.239, "PBEsol": -0.324, "LDA": -0.408, "one-shot HSE06": -0.221}, {"member": "Hf0.5Zr0.5O2", "note": "Its record lists doubts. With the dopants in the second layer, the O vacancy has ended at or partly at the top face, so the values there include its own segregation.", "r²SCAN+rVV10": -0.313, "r²SCAN": -0.317, "PBEsol": -0.333, "LDA": -0.348, "one-shot HSE06": -0.327}], "agreement": {"margin": 0.03, "all methods": {"on_each_member's_sign": {"agree": 3, "disagree": 0}, "on_each_pair's_order": {"agree": 1, "disagree": 2}}, "r²SCAN against r²SCAN+rVV10": {"on_each_member's_sign": {"agree": 3, "disagree": 0}, "on_each_pair's_order": {"agree": 2, "disagree": 0, "too_close_to_tell": 1}, "mean_difference": 0.0267, "mean_absolute_difference_as_percent_of_the_mean_size": 9.1, "mean_absolute_difference_in_changes_between_members_as_percent_of_their_mean_size": 48.7}, "PBEsol against r²SCAN+rVV10": {"on_each_member's_sign": {"agree": 3, "disagree": 0}, "on_each_pair's_order": {"agree": 2, "disagree": 0, "too_close_to_tell": 1}, "mean_difference": -0.0297, "mean_absolute_difference_as_percent_of_the_mean_size": 9.2, "mean_absolute_difference_in_changes_between_members_as_percent_of_their_mean_size": 33.3}, "LDA against r²SCAN+rVV10": {"on_each_member's_sign": {"agree": 3, "disagree": 0}, "on_each_pair's_order": {"agree": 2, "disagree": 1}, "mean_difference": -0.094, "mean_absolute_difference_as_percent_of_the_mean_size": 29.1, "mean_absolute_difference_in_changes_between_members_as_percent_of_their_mean_size": 88.0}, "one-shot HSE06 against r²SCAN+rVV10": {"on_each_member's_sign": {"agree": 3, "disagree": 0}, "on_each_pair's_order": {"agree": 2, "disagree": 1}, "mean_difference": 0.0457, "mean_absolute_difference_as_percent_of_the_mean_size": 17.0, "mean_absolute_difference_in_changes_between_members_as_percent_of_their_mean_size": 99.1}}}, {"quantity": "the solution energy in the top layer, against free NH3 and H2O at 0 K, in eV for each atom of the first-named dopant", "methods_and_checks": ["Single points, in VASP unless another code is named, on r²SCAN+rVV10 structures that the learned potential PET-MAD searched, at 0 K with static nuclei. One-shot HSE06 is HSE06's energy and levels on r²SCAN+rVV10's orbitals, without self-consistency. Each member is in the lowest form that was found to keep its phase and its dopants' depth, and their sites in those needn't be alike. r²SCAN+rVV10's segregation energies, against 4 estimated from annealed surfaces (Y in ZrO2 and Al2O3, Ca in MgO and Mg in Al2O3): 143% off on average (our mark is 50%), and 3 are too large in size; 4 of 4 have the right sign. This missed our marks. Their trends across dopants, and the solution energies, are unchecked. A search with twice the effort, from another seed, found a lower form, by over 0.05 eV a cell, in 3 of 35 of the dopants' depths that keep their phase. The largest gain was 1.05 eV a cell, or 70% of their mean solution energy."], "members": [{"member": "HfO2", "note": "Its record lists doubts. With the dopants in the second layer, the O vacancy has ended at or partly at the top face, so the values there include its own segregation.", "r²SCAN+rVV10": 2.691, "r²SCAN": 2.697, "PBEsol": 2.316, "LDA": 2.394, "one-shot HSE06": 2.465}, {"member": "ZrO2", "note": "Its record lists doubts. With the dopants in the second layer, the O vacancy has ended at or partly at the top face, so the values there include its own segregation.", "r²SCAN+rVV10": 2.673, "r²SCAN": 2.665, "PBEsol": 2.335, "LDA": 2.444, "one-shot HSE06": 2.475}, {"member": "Hf0.5Zr0.5O2", "note": "Its record lists doubts. With the dopants in the second layer, the O vacancy has ended at or partly at the top face, so the values there include its own segregation.", "r²SCAN+rVV10": 2.635, "r²SCAN": 2.59, "PBEsol": 2.266, "LDA": 2.426, "one-shot HSE06": 2.314}], "agreement": {"margin": 0.03, "all methods": {"on_each_member's_sign": {"agree": 3, "disagree": 0}, "on_each_pair's_order": {"agree": 0, "disagree": 2, "too_close_to_tell": 1}}, "r²SCAN against r²SCAN+rVV10": {"on_each_member's_sign": {"agree": 3, "disagree": 0}, "on_each_pair's_order": {"agree": 2, "disagree": 0, "too_close_to_tell": 1}, "mean_difference": -0.0157, "mean_absolute_difference_as_percent_of_the_mean_size": 0.7, "mean_absolute_difference_in_changes_between_members_as_percent_of_their_mean_size": 91.1}, "PBEsol against r²SCAN+rVV10": {"on_each_member's_sign": {"agree": 3, "disagree": 0}, "on_each_pair's_order": {"agree": 2, "disagree": 0, "too_close_to_tell": 1}, "mean_difference": -0.361, "mean_absolute_difference_as_percent_of_the_mean_size": 13.5, "mean_absolute_difference_in_changes_between_members_as_percent_of_their_mean_size": 66.1}, "LDA against r²SCAN+rVV10": {"on_each_member's_sign": {"agree": 3, "disagree": 0}, "on_each_pair's_order": {"agree": 0, "disagree": 1, "too_close_to_tell": 2}, "mean_difference": -0.245, "mean_absolute_difference_as_percent_of_the_mean_size": 9.2, "mean_absolute_difference_in_changes_between_members_as_percent_of_their_mean_size": 157.1}, "one-shot HSE06 against r²SCAN+rVV10": {"on_each_member's_sign": {"agree": 3, "disagree": 0}, "on_each_pair's_order": {"agree": 2, "disagree": 0, "too_close_to_tell": 1}, "mean_difference": -0.248, "mean_absolute_difference_as_percent_of_the_mean_size": 9.3, "mean_absolute_difference_in_changes_between_members_as_percent_of_their_mean_size": 219.6}}}, {"quantity": "the segregation energy from the middle to the top layer, in eV for each atom of the first-named dopant", "methods_and_checks": ["Single points, in VASP unless another code is named, on r²SCAN+rVV10 structures that the learned potential PET-MAD searched, at 0 K with static nuclei. One-shot HSE06 is HSE06's energy and levels on r²SCAN+rVV10's orbitals, without self-consistency. Each member is in the lowest form that was found to keep its phase and its dopants' depth, and their sites in those needn't be alike. r²SCAN+rVV10's segregation energies, against 4 estimated from annealed surfaces (Y in ZrO2 and Al2O3, Ca in MgO and Mg in Al2O3): 143% off on average (our mark is 50%), and 3 are too large in size; 4 of 4 have the right sign. This missed our marks. Their trends across dopants, and the solution energies, are unchecked. A search with twice the effort, from another seed, found a lower form, by over 0.05 eV a cell, in 3 of 35 of the dopants' depths that keep their phase. The largest gain was 1.05 eV a cell, or 70% of their mean solution energy."], "members": [{"member": "ZrO2", "note": "Its record lists doubts. With the dopants in the second layer, the O vacancy has ended at or partly at the top face, so the values there include its own segregation.", "r²SCAN+rVV10": -0.575, "r²SCAN": -0.521, "PBEsol": -0.534, "LDA": -0.657, "one-shot HSE06": -0.484}, {"member": "Hf0.5Zr0.5O2", "note": "Its record lists doubts. With the dopants in the second layer, the O vacancy has ended at or partly at the top face, so the values there include its own segregation.", "r²SCAN+rVV10": -0.652, "r²SCAN": -0.632, "PBEsol": -0.647, "LDA": -0.722, "one-shot HSE06": -0.675}], "agreement": {"margin": 0.03, "all methods": {"on_each_member's_sign": {"agree": 2, "disagree": 0}, "on_each_pair's_order": {"agree": 1, "disagree": 0}}, "r²SCAN against r²SCAN+rVV10": {"on_each_member's_sign": {"agree": 2, "disagree": 0}, "on_each_pair's_order": {"agree": 1, "disagree": 0}, "mean_difference": 0.037, "mean_absolute_difference_as_percent_of_the_mean_size": 6.0, "mean_absolute_difference_in_changes_between_members_as_percent_of_their_mean_size": 44.2}, "PBEsol against r²SCAN+rVV10": {"on_each_member's_sign": {"agree": 2, "disagree": 0}, "on_each_pair's_order": {"agree": 1, "disagree": 0}, "mean_difference": 0.023, "mean_absolute_difference_as_percent_of_the_mean_size": 3.7, "mean_absolute_difference_in_changes_between_members_as_percent_of_their_mean_size": 46.8}, "LDA against r²SCAN+rVV10": {"on_each_member's_sign": {"agree": 2, "disagree": 0}, "on_each_pair's_order": {"agree": 1, "disagree": 0}, "mean_difference": -0.076, "mean_absolute_difference_as_percent_of_the_mean_size": 12.4, "mean_absolute_difference_in_changes_between_members_as_percent_of_their_mean_size": 15.6}, "one-shot HSE06 against r²SCAN+rVV10": {"on_each_member's_sign": {"agree": 2, "disagree": 0}, "on_each_pair's_order": {"agree": 1, "disagree": 0}, "mean_difference": 0.034, "mean_absolute_difference_as_percent_of_the_mean_size": 9.3, "mean_absolute_difference_in_changes_between_members_as_percent_of_their_mean_size": 148.1}}}, {"quantity": "the segregation energy from the middle to the second layer, in eV for each atom of the first-named dopant", "methods_and_checks": ["Single points, in VASP unless another code is named, on r²SCAN+rVV10 structures that the learned potential PET-MAD searched, at 0 K with static nuclei. One-shot HSE06 is HSE06's energy and levels on r²SCAN+rVV10's orbitals, without self-consistency. Each member is in the lowest form that was found to keep its phase and its dopants' depth, and their sites in those needn't be alike. r²SCAN+rVV10's segregation energies, against 4 estimated from annealed surfaces (Y in ZrO2 and Al2O3, Ca in MgO and Mg in Al2O3): 143% off on average (our mark is 50%), and 3 are too large in size; 4 of 4 have the right sign. This missed our marks. Their trends across dopants, and the solution energies, are unchecked. A search with twice the effort, from another seed, found a lower form, by over 0.05 eV a cell, in 3 of 35 of the dopants' depths that keep their phase. The largest gain was 1.05 eV a cell, or 70% of their mean solution energy."], "members": [{"member": "ZrO2", "note": "Its record lists doubts. With the dopants in the second layer, the O vacancy has ended at or partly at the top face, so the values there include its own segregation.", "r²SCAN+rVV10": -0.306, "r²SCAN": -0.282, "PBEsol": -0.211, "LDA": -0.248, "one-shot HSE06": -0.263}, {"member": "Hf0.5Zr0.5O2", "note": "Its record lists doubts. With the dopants in the second layer, the O vacancy has ended at or partly at the top face, so the values there include its own segregation.", "r²SCAN+rVV10": -0.339, "r²SCAN": -0.316, "PBEsol": -0.314, "LDA": -0.374, "one-shot HSE06": -0.348}], "agreement": {"margin": 0.03, "all methods": {"on_each_member's_sign": {"agree": 2, "disagree": 0}, "on_each_pair's_order": {"agree": 1, "disagree": 0}}, "r²SCAN against r²SCAN+rVV10": {"on_each_member's_sign": {"agree": 2, "disagree": 0}, "on_each_pair's_order": {"agree": 1, "disagree": 0}, "mean_difference": 0.0235, "mean_absolute_difference_as_percent_of_the_mean_size": 7.3, "mean_absolute_difference_in_changes_between_members_as_percent_of_their_mean_size": 3.0}, "PBEsol against r²SCAN+rVV10": {"on_each_member's_sign": {"agree": 2, "disagree": 0}, "on_each_pair's_order": {"agree": 1, "disagree": 0}, "mean_difference": 0.06, "mean_absolute_difference_as_percent_of_the_mean_size": 18.6, "mean_absolute_difference_in_changes_between_members_as_percent_of_their_mean_size": 212.1}, "LDA against r²SCAN+rVV10": {"on_each_member's_sign": {"agree": 2, "disagree": 0}, "on_each_pair's_order": {"agree": 1, "disagree": 0}, "mean_difference": 0.0115, "mean_absolute_difference_as_percent_of_the_mean_size": 14.4, "mean_absolute_difference_in_changes_between_members_as_percent_of_their_mean_size": 281.8}, "one-shot HSE06 against r²SCAN+rVV10": {"on_each_member's_sign": {"agree": 2, "disagree": 0}, "on_each_pair's_order": {"agree": 1, "disagree": 0}, "mean_difference": 0.017, "mean_absolute_difference_as_percent_of_the_mean_size": 8.1, "mean_absolute_difference_in_changes_between_members_as_percent_of_their_mean_size": 157.6}}}, {"quantity": "the solution energy in the middle, against free NH3 and H2O at 0 K, in eV for each atom of the first-named dopant", "methods_and_checks": ["Single points, in VASP unless another code is named, on r²SCAN+rVV10 structures that the learned potential PET-MAD searched, at 0 K with static nuclei. One-shot HSE06 is HSE06's energy and levels on r²SCAN+rVV10's orbitals, without self-consistency. Each member is in the lowest form that was found to keep its phase and its dopants' depth, and their sites in those needn't be alike. r²SCAN+rVV10's segregation energies, against 4 estimated from annealed surfaces (Y in ZrO2 and Al2O3, Ca in MgO and Mg in Al2O3): 143% off on average (our mark is 50%), and 3 are too large in size; 4 of 4 have the right sign. This missed our marks. Their trends across dopants, and the solution energies, are unchecked. A search with twice the effort, from another seed, found a lower form, by over 0.05 eV a cell, in 3 of 35 of the dopants' depths that keep their phase. The largest gain was 1.05 eV a cell, or 70% of their mean solution energy."], "members": [{"member": "ZrO2", "note": "Its record lists doubts. With the dopants in the second layer, the O vacancy has ended at or partly at the top face, so the values there include its own segregation.", "r²SCAN+rVV10": 3.249, "r²SCAN": 3.185, "PBEsol": 2.869, "LDA": 3.1, "one-shot HSE06": 2.959}, {"member": "Hf0.5Zr0.5O2", "note": "Its record lists doubts. With the dopants in the second layer, the O vacancy has ended at or partly at the top face, so the values there include its own segregation.", "r²SCAN+rVV10": 3.287, "r²SCAN": 3.222, "PBEsol": 2.913, "LDA": 3.148, "one-shot HSE06": 2.989}], "agreement": {"margin": 0.03, "all methods": {"on_each_member's_sign": {"agree": 2, "disagree": 0}, "on_each_pair's_order": {"agree": 0, "disagree": 0, "too_close_to_tell": 1}}, "r²SCAN against r²SCAN+rVV10": {"on_each_member's_sign": {"agree": 2, "disagree": 0}, "on_each_pair's_order": {"agree": 1, "disagree": 0}, "mean_difference": -0.0645, "mean_absolute_difference_as_percent_of_the_mean_size": 2.0, "mean_absolute_difference_in_changes_between_members_as_percent_of_their_mean_size": 2.6}, "PBEsol against r²SCAN+rVV10": {"on_each_member's_sign": {"agree": 2, "disagree": 0}, "on_each_pair's_order": {"agree": 1, "disagree": 0}, "mean_difference": -0.377, "mean_absolute_difference_as_percent_of_the_mean_size": 11.5, "mean_absolute_difference_in_changes_between_members_as_percent_of_their_mean_size": 15.8}, "LDA against r²SCAN+rVV10": {"on_each_member's_sign": {"agree": 2, "disagree": 0}, "on_each_pair's_order": {"agree": 1, "disagree": 0}, "mean_difference": -0.144, "mean_absolute_difference_as_percent_of_the_mean_size": 4.4, "mean_absolute_difference_in_changes_between_members_as_percent_of_their_mean_size": 26.3}, "one-shot HSE06 against r²SCAN+rVV10": {"on_each_member's_sign": {"agree": 2, "disagree": 0}, "on_each_pair's_order": {"agree": 0, "disagree": 0, "too_close_to_tell": 1}, "mean_difference": -0.294, "mean_absolute_difference_as_percent_of_the_mean_size": 9.0, "mean_absolute_difference_in_changes_between_members_as_percent_of_their_mean_size": 21.1}}}]}